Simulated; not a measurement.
{"formula": "Hg2CdZnS4", "space_group": "I-42m", "property": "band gap", "method": {"name": "HSE06, without phonons or spin–orbit coupling, but for the values that name the coupling", "program": "dft", "known_error": "In our tests on 150 semiconductors to which it gave 1 to 4 eV, HSE06 missed the measured gap by 0.3 eV on average, and was up to about 1 eV too narrow in ionic ones."}, "notes": ["The change that spin–orbit coupling makes to the gap is from HSE06 made self-consistent with it."], "structure": {"cell": {"a": 5.783, "c": 11.514}, "sites": [["Hg", "4d", 0, 0.5, 0.25], ["Cd", "2a", 0, 0, 0], ["Zn", "2b", 0, 0, 0.5], ["S", "8i", 0.2349, 0.2349, 0.3835]], "relaxed_in": "r²SCAN", "starting_structure": "a calculated one from the Alexandria database"}, "values": {"band_gap_eV": 1.37, "gap_type": "direct", "valence_top_at": "Γ", "conduction_bottom_at": "Γ", "least_direct_gap_eV": 1.37, "band_gap_with_spin_orbit_eV": 1.36, "least_direct_gap_with_spin_orbit_eV": 1.36}, "ground_state": {"method": "r²SCAN", "program": "dft", "energy_above_hull_meV_per_atom": 24, "band_gap_eV": 0.76, "band_gap_with_spin_orbit_eV": 0.75, "magnetic_order": "none"}, "run_times": {"this_property": ["HSE06 single point, 2 runs (8 atoms): 11 s (16 k-points) and 32 s (75 k-points) on 16 vCPUs (AMD EPYC).", "HSE06+SOC single point (8 atoms, 16 k-points): 27 s on 16 vCPUs (AMD EPYC).", "Together these used 19 vCPU-minutes."]}}